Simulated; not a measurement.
{"formula": "AgCuHgSiSe4", "space_group": "I-4", "property": "elastic stiffness", "method": {"name": "r²SCAN, from the stresses under strains of about 1% with the atoms relaxed, at 0 K", "program": "dft", "known_error": "In our tests of r²SCAN on semiconductors and insulators without moments, the bulk modulus was typically 6% from the measured one (167 crystals), and the shear modulus 4%, mostly too high (57)."}, "notes": ["The constants are the independent ones, in Voigt's notation, with x along a and y in the plane of a and b.", "The first three moduli are a polycrystal's, as Hill's means of Reuss's and Voigt's bounds, and they give the sound speeds and the Debye temperature. The hydrostatic bulk modulus is a single crystal's, in the limit of zero pressure. The minimum conductivity is Cahill's estimate of what vibrations alone would carry in the same solid fully disordered, at high temperature, and isn't the crystal's.", "An elastically stable crystal can still have unstable vibrations.", "The values leave out spin–orbit coupling.", "The remaining notes are on the crystal's structure and ground state.", "The ground state's two gaps alone don't show whether spin–orbit coupling has inverted the bands.", "r²SCAN puts Cu's and Ag's filled d levels too high, so such a compound's gap is typically 0.6 to 1.1 eV too narrow, and can close."], "structure": {"cell": {"a": 5.863, "c": 11.213}, "sites": [["Ag", "2a", 0, 0, 0], ["Cu", "2b", 0, 0, 0.5], ["Hg", "2c", 0, 0.5, 0.25], ["Si", "2d", 0, 0.5, 0.75], ["Se", "8g", 0.2034, 0.2641, 0.625]], "relaxed_in": "r²SCAN", "starting_structure": "a calculated one from the Open Quantum Materials Database"}, "values": {"bulk_modulus_GPa": 60.1, "shear_modulus_GPa": 19.0, "young_modulus_GPa": 51.5, "poisson_ratio": 0.36, "elastically_stable": true, "elastic_constants_GPa": {"C11": 78.8, "C12": 52.5, "C13": 52.0, "C33": 70.9, "C44": 25.5, "C66": 26.9, "C16": -0.6}, "density_g_per_cm3": 6.17, "hydrostatic_bulk_modulus_GPa": 59.9, "bulk_modulus_bounds_GPa": [59.9, 60.2], "shear_modulus_bounds_GPa": [17.6, 20.4], "universal_anisotropy_index": 0.79, "bulk_over_shear_modulus": 3.16, "young_moduli_along_x_y_z_GPa": [35.6, 35.6, 29.7], "linear_compressibilities_along_x_y_z_per_TPa": [4.84, 4.84, 7.0], "longitudinal_sound_speed_km_per_s": 3.72, "transverse_sound_speed_km_per_s": 1.75, "mean_sound_speed_km_per_s": 1.97, "debye_temperature_K": 204, "minimum_lattice_thermal_conductivity_W_per_m_K": 0.48}, "ground_state": {"method": "r²SCAN", "program": "dft", "energy_above_hull_meV_per_atom": 8, "magnetic_order": "none"}, "run_times": {"this_property": ["r²SCAN relaxation in a fixed cell for the elastic constants, 5 runs (8 atoms, 12×12×12 k-mesh): from 42 s (1 step) to 17 min (9 steps) on 16 vCPUs, summing to 37 min.", "r²SCAN single point for the elastic constants (8 atoms, 12×12×12 k-mesh): 26 s on 16 vCPUs (AMD EPYC).", "Together these used 10 vCPU-hours."]}}